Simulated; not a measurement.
{"formula": "ThIr2Ge2", "space_group": "P4/nmm", "property": "Bader charges", "method": {"name": "r²SCAN, with Bader's analysis of the density", "program": "our DFT code", "known_error": "In our tests on over 100 crystals, our DFT code's and VASP's mean charges of an element differed by 0.01 e in the median, and by about 0.3 e at most, in perchlorates, where our DFT code's match a calculation with all the electrons."}, "notes": ["Sites are numbered by element in the order of the structure's list, and are given only where an element's atoms differ by 0.05 e or more.", "A Bader charge is not an oxidation state: in a salt it's usually smaller, and in an alloy it also counts how the atoms share the space.", "Our own script averages the atoms' charges, and gives any maximum of the density on a bond between two like atoms of a non-metal or metalloid to those atoms.", "Electrons between the atoms, as in an electride, count as an atom's unless the density has a maximum there.", "The values leave out spin–orbit coupling."], "values": {"mean_charges_e": {"Th": 1.95, "Ir": -1.21, "Ge": 0.24}, "charges_of_unlike_sites_e": {"Ir1": -0.97, "Ir2": -1.46}, "mean_basin_volumes_Å3": {"Th": 21.0, "Ir": 21.3, "Ge": 14.0}}, "structure": {"origin_choice": 2, "cell": {"a": 4.26, "c": 10.115}, "sites": [["Th", "2c", 0.25, 0.25, 0.2542], ["Ir", "2a", 0.75, 0.25, 0], ["Ir", "2c", 0.25, 0.25, 0.6273], ["Ge", "2b", 0.75, 0.25, 0.5], ["Ge", "2c", 0.25, 0.25, 0.8682]], "relaxed_in": "r²SCAN", "starting_structure": "a calculated one from the Materials Project"}, "ground_state": {"method": "r²SCAN", "program": "our DFT code", "energy_above_hull_meV_per_atom": 0, "magnetic_order": "none"}, "run_times": {"this_property": ["Our DFT code, r²SCAN single point with Bader charges (10 atoms, 486 k-points): 37 s on 4 vCPUs (AMD EPYC)."]}}